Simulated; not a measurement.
{"formula": "ZrAg2Zn3", "space_group": "P4/mmm", "property": "relaxed structure and formation energy", "method": {"name": "r²SCAN", "program": "dft", "known_error": "On alloys and other crystals with few anions or none in our tests, it missed measured formation enthalpies by 0.05 eV per atom and volumes by 1.5% on average. Its competing phases and elements may have used any of our builds. Put on one zero, their energies agreed within 0.13 meV per atom in nine of ten, but about one magnetic run in fifty ended in another state."}, "notes": ["The hull is built from a list of measured and predicted phases of these elements, in the same method. Most of those were relaxed by a learned potential and then loosely by DFT, which in a few left the potential's cell as it was.", "In our tests the cohesive energies of 22 transition metals missed by 0.4 eV per atom on average, and a compound carries its elements' errors in proportion.", "The states at the Fermi level are averaged over about 0.1 eV.", "A label such as Zn1 counts that element's sites, in the structure's order.", "The formation energy is relative to ω-Zr (lower in r²SCAN than its usual form), fcc Ag and hcp Zn.", "Our list of phases has no other structure of this formula, so none was compared."], "structure": {"cell": {"a": 3.075, "c": 10.437}, "sites": [["Zr", "1a", 0, 0, 0], ["Ag", "2g", 0, 0, 0.3415], ["Zn", "1d", 0.5, 0.5, 0.5], ["Zn", "2h", 0.5, 0.5, 0.1851]], "relaxed_in": "r²SCAN", "before_relaxation": {"source": "a calculated one from the Alexandria database", "space_group": "P4/mmm", "cell": {"a": 3.094, "c": 10.673}, "sites": [["Zr", "1a", 0, 0, 0], ["Ag", "2g", 0, 0, 0.3404], ["Zn", "1d", 0.5, 0.5, 0.5], ["Zn", "2h", 0.5, 0.5, 0.1824]]}}, "values": {"formation_energy_eV_per_atom": -0.136, "energy_above_hull_meV_per_atom": 79, "cohesive_energy_eV_per_atom": 2.78, "band_gap_eV": 0.0, "states_at_fermi_level_per_eV_per_atom": 0.39, "unenhanced_sommerfeld_coefficient_mJ_per_K2_per_mol_of_atoms": 0.92, "density_g_per_cm3": 8.47, "volume_Å3_per_atom": 16.45, "magnetic_order": "none", "dimensions_of_bonding": 3, "is_polar": false, "nearest_neighbours_Å": {"Ag–Zn": 2.72, "Zr–Zn": 2.91}, "neighbours": {"Zr": "8 Zn at 2.91 Å and 4 Zr at 3.07 Å [cuboctahedron]", "Ag": "8 Zn (4 at 2.72 and 4 at 2.73 Å) and 4 Ag at 3.07 Å", "Zn1": "8 Ag at 2.73 Å and 4 Zn at 3.07 Å", "Zn2": "4 Ag at 2.72 Å, 4 Zr at 2.91 Å and 4 Zn at 3.07 Å"}, "shortest_distances_of_other_pairs_Å": {"Zr–Ag": 3.56}, "lowest_mixture_of_other_formulas": [{"formula": "ZrZn3", "space_group": "P6_3/mmc", "share_of_atoms": 0.667, "formation_energy_eV_per_atom": -0.322, "structure_is_from": "the Materials Project"}, {"formula": "Ag", "share_of_atoms": 0.333}], "energy_above_that_mixture_meV_per_atom": 79}, "notes_on_the_results": {"notes": ["DFT reaches this structure both by itself and after a learned potential has taken the relaxation's first steps. No distortion of lower symmetry was looked for, except any that an order of spins or orbitals brings, so the crystal may be unstable against one.", "No lower state came from starting with parallel or opposed spins. The first, coarse run had moments, which died in the relaxation."]}, "run_times": {"relaxation_and_ground_state": ["The learned potential PET-MAD, first guess at the structure, which DFT may not use (6 atoms): 10 s on 4 vCPUs (AMD EPYC).", "r²SCAN single point, 13 runs: from 6 s (6 atoms, 384 k-points, light settings) to 31 s (12 atoms, 200 k-points, spin-polarised, light settings) on 4 vCPUs, summing to 3.1 min.", "r²SCAN relaxation, 3 runs (6 atoms): from 9 s (864 k-points, 5 steps) to 12 s (392 k-points, spin-polarised, 7 steps) on 16 vCPUs (AMD EPYC), summing to 33 s.", "r²SCAN relaxation (6 atoms, 144 k-points, 7 steps): 14 s on 4 vCPUs (AMD EPYC).", "r²SCAN single point with band energies (6 atoms, 486 k-points, bands at 207 k-points): 19 s on 4 vCPUs (AMD EPYC).", "Together these used 24 vCPU-minutes."]}}